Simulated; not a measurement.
{"formula": "Ru5Si3", "space_group": "Pbam", "property": "orbital make-up of the electronic states", "method": {"name": "r²SCAN, with Löwdin's projections of the states", "program": "our DFT code", "known_error": "In our tests on 61 crystals, our DFT code and VASP agreed within 0.05 eV on a centre and 1 point on a share nine times in ten, but another choice of orbitals often changes a share by 10 to 60% of itself, and typically moves a centre by 0.1 eV, or by 0.3 for an early metal's d and 0.7 for a metal's p."}, "notes": ["Our DFT code projects the states on free atoms' orbitals, made orthogonal by Löwdin's method, and our own script averages over energy, so counts and shares are approximate.", "A shell's centre is the mean energy of the middle 80% of its filled states, over all its element's atoms, and its marks are the means around their 10% and 90% points. Its count includes its share of the bonds, so a formally empty shell has one too.", "Energies are from the Fermi level, and states are counted down to −12 eV, or −17 for Si 3p. A shell may have gaps between its marks, so its centre is a mean and needn't be a level. Weight in a distant band can pull a mark far out, and the centre too.", "Densities of states are of both spins, and are converged to about 5%, except beside narrow peaks and in dips. Those at the Fermi level are averaged over about 0.1 eV, so beside a steep edge they take in its tail.", "The rest of the states lies in shells that aren't named, such as most elements' outer s, or in no orbital, as between the atoms. Most metals' empty p shells aren't projected on, so their neighbours' counts and shares take in part of that weight."], "caution": "The crystal's structure or ground state is in some doubt; see the notes after the results.", "structure": {"cell": {"a": 5.235, "b": 9.783, "c": 4.018}, "sites": [["Ru", "2a", 0, 0, 0], ["Ru", "4g", 0.1579, 0.2731, 0], ["Ru", "4h", 0.1654, 0.6093, 0.5], ["Si", "2c", 0, 0.5, 0], ["Si", "4h", 0.1301, 0.8636, 0.5]], "relaxed_in": "r²SCAN", "starting_structure": "a calculated one from the Materials Project"}, "values": {"filled_shells": {"Ru 4d": {"electrons_per_atom": 7.4, "centre_eV": -2.77, "lower_mark_eV": -5.9, "upper_mark_eV": -0.5}, "Si 3p": {"electrons_per_atom": 2.6, "centre_eV": -4.56, "lower_mark_eV": -7.2, "upper_mark_eV": -1.5}}, "states_at_the_fermi_level_per_eV_per_atom": 0.66, "mean_states_per_eV_per_atom_in_ranges_from_the_fermi_level": {"−1.5 to 0 eV": 1.05, "−0.3 to 0 eV": 0.93, "0 to 0.3 eV": 0.53, "0 to 1.5 eV": 0.43}, "shares_at_the_fermi_level_percent": {"Ru 4d": 84, "Si 3p": 8, "the rest": 8}, "states_at_the_fermi_level_per_eV_per_atom_of_its_element": {"Ru 4d": 0.89, "Si 3p": 0.14}}, "ground_state": {"method": "r²SCAN", "program": "our DFT code", "energy_above_hull_meV_per_atom": 38, "magnetic_order": "none"}, "notes_on_the_results": {"notes": ["Within 1.5 eV of the Fermi level the density of states, per eV and atom and averaged over about 0.1 eV, is highest (1.15) at −0.45 eV. Within 1.5 eV of the Fermi level it is lowest (0.28) at +0.95 eV.", "The remaining notes are on the crystal's structure and ground state.", "Learned potentials relaxed some other structures of this formula and put them higher, and DFT didn't calculate them, so one may still be lower."]}, "run_times": {"this_property": ["Our DFT code, r²SCAN single point with density of states (16 atoms, 252 k-points, 1,456-point k-mesh for the density of states): 43 s on 16 vCPUs (AMD EPYC)."]}}